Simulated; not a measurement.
{"formula": "N", "space_group": "Pa-3", "property": "lattice thermal conductivity", "of": {"temperature_K": 300}, "method": {"name": "the phonons' Boltzmann equation with three-phonon, four-phonon and isotope scattering, and wave-like tunnelling between branches, on forces from r²SCAN+rVV10", "program": "The DFT code, phono3py 4.13 and FourPhonon 1.3, with our own scripts for the force constants", "known_error": "Our test against measurement left out runs that failed such a check."}, "notes": ["Wavevectors q are in the reciprocal axes of the conventional cell.", "The remaining notes are on the crystal's structure and ground state.", "In a crystal of molecules, the gap in r²SCAN+rVV10 was typically 35 to 45% narrower than by G₀W₀ in our tests."], "caution": "Some of these results are doubtful; see the notes after them.", "values": {"conductivity_W_per_m_K": null}, "structure": {"cell": {"a": 5.476}, "sites": [["N", "8c", 0.0576, 0.0576, 0.0576]], "relaxed_in": "r²SCAN+rVV10", "starting_structure": "a calculated one from the Materials Project"}, "ground_state": {"method": "r²SCAN+rVV10", "program": "dft", "energy_above_hull_meV_per_atom": 0, "magnetic_order": "none"}, "notes_on_the_results": {"notes": ["The conductivity isn't settled, since the fitted force constants miss the harmonic forces by 8.0%, where the limit is 5%. That is a failure of the fit, which can come of displacing a loosely held atom too far, and isn't a finding about the crystal.", "Its phonons' widths are on average 100.0% of their frequencies, counting none as over 100%, where we trust this perturbation theory only up to 8%. Without four-phonon scattering, whose calculated rates are unsure once they are so high, the mean width would be 37.9%. Much of the heat would pass by tunnelling between modes, which this method overestimates in a crystal of weakly bound layers, chains or molecules. The solution itself came to 0.70 W/(m K), as a mean over directions. That and the figures below may be far off, and count as no values. In our tests, crystals that were too anharmonic mostly came out at 0.4 to 0.9 times their measured conductivities, but CuI at 4 times. The force constants were fitted to the forces in 78 randomly displaced supercells.", "The heat capacity is 1.67 MJ/(m³ K). In displacements as large as classical thermal motion's, the cubic forces are 18% of the harmonic ones. The strongest bonds set that figure, which says little of a loosely held atom. Over all the modes, most of which carry little heat, the phonons' widths are on average 100.0% of their frequencies, and would be 37.9% without four-phonon scattering. Four-phonon collisions make 100% of the scattering of those that carry the heat.", "Half of the heat is carried by phonons below 19 cm⁻¹, and nine tenths below 52, in a spectrum that reaches 2412 and whose widest gap runs from 98 to 2411. Half is carried by free paths of over 0.00 nm, in modes that hold 0.42% of the heat capacity. Half is carried by phonons that are faster than 1.5 km/s, and half by those that live longer than 0.00 ps. These medians follow whichever modes still carry the heat, so more scattering can raise them.", "By frequency, in steps of 10 cm⁻¹ from zero, the shares of the heat are 21, 33, 18, 12, 5 and 7%, with 5% above 60. By branch, counted from the lowest at each wavevector, the first 6 carry 17, 47, 23, 1, 2 and 2%, and the other 18 together 7%.", "These are the 8 modes with the largest shares of the heat on this mesh of 1,331 wavevectors, each with its number of equivalent wavevectors, its frequency, speed and lifetime, and their joint share: branch 2 at q = (1/11, 0, 0), ×6, 9 cm⁻¹, 1.5 km/s, 0.01 ps, 16.6%; branch 2 at q = (1/11, 1/11, 0), ×12, 11 cm⁻¹, 1.6 km/s, 0.00 ps, 8.5%; branch 3 at q = (1/11, 0, 0), ×6, 14 cm⁻¹, 2.5 km/s, 0.00 ps, 7.0%; branch 3 at q = (1/11, 1/11, 0), ×12, 20 cm⁻¹, 2.2 km/s, 0.00 ps, 5.6%; branch 1 at q = (1/11, 0, 0), ×6, 6 cm⁻¹, 1.3 km/s, 0.00 ps, 2.6%; branch 2 at q = (2/11, 0, 1/11), ×12, 18 cm⁻¹, 1.8 km/s, 0.00 ps, 2.4%; branch 3 at q = (1/11, 1/11, 1/11), ×8, 24 cm⁻¹, 2.2 km/s, 0.00 ps, 2.1%; branch 2 at q = (2/11, 1/11, 0), ×12, 19 cm⁻¹, 1.5 km/s, 0.00 ps, 2.0%. The modes nearest Γ also stand for the longer waves that the mesh misses, so their shares, and those of the lowest frequencies, depend on the mesh. The four-phonon rates are sampled at random, so the lifetime and share of a mode that is scattered mostly that way can be far off.", "It would be 11% higher without four-phonon scattering, the same with one isotope of each element, and the same by relaxation times. Tunnelling between modes gives 100% of it, or 0.70 W/(m K), which is left out of the shares of the heat above. In grains of 100 nm, whose walls scatter every phonon, it is 0.70 W/(m K), or 100% as much. That includes 0.70 W/(m K) of tunnelling, which was calculated again with the walls' scattering added to the modes' widths. Of the heat in those grains, tunnelling aside, half is carried below 19 cm⁻¹ and nine tenths below 52, and the lowest three branches carry 87%. Tunnelling isn't calculated again for the mean values without four-phonon scattering and with one isotope of each element, but is held at 0.70 W/(m K).", "By the fitted force constants, the lowest optical mode at Γ is 61 cm⁻¹; and the lowest mode of the waves that double the cell, at X, is 38 cm⁻¹, moving the atoms mostly across the wavevector. Under 40 cm⁻¹ the fit can be off by tens of cm⁻¹, and can hide a weak instability.", "At 300 K its phonons are strongly damped. Heat then also shifts their frequencies, which is left out, and can change the value by a third or more. The widths and the four-phonon share may be too high, and the conductivity too low, since the crystal has stiff bonds, with phonons up to 2412 cm⁻¹, and where such bonds swing, as in a molecular ion, this method can overstate four-phonon scattering.", "A separate calculation of its harmonic spectrum, by frozen waves, found no imaginary mode at its own wavevectors."]}, "run_times": {"this_property": ["Drawing of randomly displaced supercells: 1 s on 4 vCPUs (AMD EPYC).", "r²SCAN+rVV10 single point, 58 runs: from 8 s (24 atoms, 2×2×2 k-mesh) to 19 s (32 atoms, 2×2×2 k-mesh) on 4 vCPUs (Intel Xeon), summing to 13 min.", "r²SCAN+rVV10 single point, 24 runs: from 4 s (32 atoms, 9 k-points) to 15 s (40 atoms, 9 k-points) on 16 vCPUs (Intel Xeon), summing to 3.2 min.", "phono3py and FourPhonon, phonon Boltzmann transport with three-phonon scattering and randomly sampled four-phonon processes, after a fit of force constants to given forces (8 atoms, 1,331 three-phonon q-points): 96 s on 16 vCPUs (AMD EPYC).", "Together these used 2.1 vCPU-hours."]}}